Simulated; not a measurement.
{"formula": "SrAgP", "space_group": "P6_3/mmc", "property": "point defect", "of": {"defect": "C on P's site"}, "method": {"name": "r²SCAN supercell at one k-point, searched from several starting structures in PBEsol, corrected for its size, and set against HSE06's band edges", "program": "VASP 6.6.1, with our DFT code for the band edges and the permittivity, and pydefect 0.10.1 for the correction", "known_error": "Twenty-four acceptors' levels were 0.26 eV from measured ones on average, and mostly too deep; formation energies were 0.5 eV off for Schottky and Frenkel pairs, nearly all in halides, and a like calculation of neutral oxygen vacancies was 0.8 eV off."}, "notes": ["Charges from +1 to −1 were calculated, in a supercell of 48 atoms whose images lie 11.3 Å apart. There, at one mean-value k-point, away from Γ, VASP relaxed eleven defect structures with PBEsol, and then, with r²SCAN, the best at each charge that the defect held. A relaxation stops, often at its first step in the second functional, once it is predicted to gain under 4 meV more in the first or 8 meV in the second, and that gain is counted. One that runs out of steps may have up to 50 meV left. The size correction (after Kumagai and Oba) uses a static permittivity of 20 to 24 by axis.", "Only the nearest neighbours are listed, so longer bonds may be left out."], "caution": "Some of these results are doubtful; see the notes after them.", "structure": {"cell": {"a": 4.407, "c": 8.321}, "sites": [["Sr", "2a", 0, 0, 0], ["Ag", "2c", "1/3", "2/3", 0.25], ["P", "2d", "1/3", "2/3", 0.75]], "relaxed_in": "r²SCAN", "starting_structure": "a measured one from the Crystallography Open Database"}, "values": {"host_band_gap_eV": 0.89, "stable_charges": [0, -1], "transition_levels": [{"charges": "0/-1", "above_valence_band_eV": 0.01, "below_conduction_band_eV": 0.88, "kind": "shallow acceptor"}], "formation_energy_with_fermi_level_at_valence_band_top_eV": {"0": 3.32, "-1": 3.33}, "formation_energy_with_fermi_level_in_mid_gap_eV": 2.88, "growth_for_these_energies": {"favours_the_defect": "most", "chemical_potentials_from_elements_at_0_K_eV": {"C": -0.06, "P": -1.66}, "in_equilibrium_with": ["solid SrAg₅ from the Materials Project", "solid Sr₃P₂ from the Materials Project", "solid Sr₂C₆P from our own calculations"]}}, "ground_state": {"method": "r²SCAN", "program": "our DFT code", "energy_above_hull_meV_per_atom": 0, "magnetic_order": "none"}, "notes_on_the_results": {"notes": ["Aligned by the mean electrostatic potential, HSE06's valence-band top lies 0.28 eV below r²SCAN's, and its conduction-band bottom 0.03 eV above r²SCAN's, whose gap is 0.58 eV with the supercell's settings. Unless it is said below, a deep level stays put while those edges move, so its depth changes by that edge's shift.", "The level (0/−1) is shallow: no deeper state of its hole was found by a search that began in PBEsol, and a hydrogen-like model with a calculated band mass of 0.2 free-electron masses binds it by under 0.01 eV.", "At a charge of −1, it has 3 Ag at 2.27 Å and 3 Sr at 2.97 Å, where P had 3 Ag at 2.54 Å and 6 Sr at 3.29 Å (of which 3 Sr are now 3.52 to 3.55 Å away), and lies 0.4 Å off the site.", "With the Fermi level at the valence-band top, the formation energy is 4.14 eV at a charge of +1. By these runs that charge is never stable, and in a larger cell the defect may not keep it.", "The remaining notes are on the crystal's structure and ground state.", "At its size, the gap in r²SCAN is typically 20 to 40% too narrow, by our tests, and can be under half the real one."]}, "run_times": {"this_property": ["Our DFT code, r²SCAN single point (6 atoms, 75 k-points): 5 s on 4 vCPUs (AMD EPYC).", "Our DFT code, HSE06 single point with band energies (6 atoms, 144 k-points, bands at 1 k-point): 20 s on 16 vCPUs (AMD EPYC).", "Our DFT code, r²SCAN single point with band energies (6 atoms, 196 k-points, bands at 4 k-points): 8 s on 4 vCPUs (AMD EPYC).", "Our DFT code, r²SCAN DFPT Γ-point phonons, permittivity and Born charges with their ground state (6 atoms, 405 k-points, further k-points of its own for the field's response): 49 s on 16 vCPUs (AMD EPYC).", "pydefect, finite-size charge corrections, 9 runs: 2 s each on 4 vCPUs (AMD EPYC), summing to 18 s.", "Its runs, timed or not, include those on the perfect crystal, and any on an element, but not those behind its hull of competing phases."]}}